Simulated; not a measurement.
{"series": "dissociative adsorption, as the site changes (reaction: GaCl₃(g) → GaCl₂* + Cl*; crystal: GaN; face: (10-10); cover of the other sites: none)", "what_changes": "the site", "about": "These values are gathered from the members' own records, and the series may have further members that aren't given here. A pair of members is compared in the methods that have both. The methods disagree on it if two put it in opposite orders, each by more than any stated margin, and it's otherwise too close to tell if one is within that margin. Signs are counted likewise. A percentage is null where the mean size is within the margin. Agreement between methods doesn't show that they're right.", "quantities": [{"quantity": "the adsorption energy, in eV", "methods_and_checks": ["Plane-wave PAW DFT on slabs in the DFT code, with no zero-point terms. A learned potential proposed the structures, r²SCAN+rVV10 converged them, and any other method is a single point on those. This sort of step missed our check against measurements. Against 3 measured activation energies of hydrides' and HCl's sticking on Si(001) and Ge(001), with zero-point terms added and the lowest of our mechanisms for each, r²SCAN+rVV10 was off by 0.33 eV on average (98% of their mean size), and too low in each. On the same structures the error was 0.26 eV (77%) in HSE06-D3(BJ), 0.21 eV (62%) in rev-vdW-DF2, 0.19 eV (57%) in RPBE. An apparent activation energy of sticking is only a rough measure of the saddle's energy from the gas. RPBE has no dispersion term, so can put a state that dispersion binds, as it does a large adsorbed molecule, far too high. The methods' agreement is therefore also counted without it."], "members": [{"member": "at two bonded surface atoms (bare Ga and bare N)", "note": "Its own record lists a doubt.", "r²SCAN+rVV10": -3.25, "HSE06-D3(BJ)": -3.47, "rev-vdW-DF2": -2.85, "RPBE": -1.78, "ωB97M-V": -3.32}, {"member": "at two top atoms that face each other across a trough (bare Ga and bare N)", "note": "Its own record lists a doubt.", "r²SCAN+rVV10": -3.25, "HSE06-D3(BJ)": -3.47, "rev-vdW-DF2": -2.86, "RPBE": -1.78, "ωB97M-V": -3.32}], "agreement": {"margin": 0.03, "all methods but RPBE": {"on_each_member's_sign": {"agree": 2, "disagree": 0}, "on_each_pair's_order": {"agree": 0, "disagree": 0, "too_close_to_tell": 1}}, "all methods": {"on_each_member's_sign": {"agree": 2, "disagree": 0}, "on_each_pair's_order": {"agree": 0, "disagree": 0, "too_close_to_tell": 1}}, "HSE06-D3(BJ) against r²SCAN+rVV10": {"on_each_member's_sign": {"agree": 2, "disagree": 0}, "on_each_pair's_order": {"agree": 0, "disagree": 0, "too_close_to_tell": 1}, "mean_difference": -0.22, "mean_absolute_difference_as_percent_of_the_mean_size": 6.8, "mean_absolute_difference_in_changes_between_members_as_percent_of_their_mean_size": null}, "rev-vdW-DF2 against r²SCAN+rVV10": {"on_each_member's_sign": {"agree": 2, "disagree": 0}, "on_each_pair's_order": {"agree": 0, "disagree": 0, "too_close_to_tell": 1}, "mean_difference": 0.395, "mean_absolute_difference_as_percent_of_the_mean_size": 12.2, "mean_absolute_difference_in_changes_between_members_as_percent_of_their_mean_size": null}, "ωB97M-V against r²SCAN+rVV10": {"on_each_member's_sign": {"agree": 2, "disagree": 0}, "on_each_pair's_order": {"agree": 0, "disagree": 0, "too_close_to_tell": 1}, "mean_difference": -0.07, "mean_absolute_difference_as_percent_of_the_mean_size": 2.2, "mean_absolute_difference_in_changes_between_members_as_percent_of_their_mean_size": null}, "RPBE against r²SCAN+rVV10": {"on_each_member's_sign": {"agree": 2, "disagree": 0}, "on_each_pair's_order": {"agree": 0, "disagree": 0, "too_close_to_tell": 1}, "mean_difference": 1.47, "mean_absolute_difference_as_percent_of_the_mean_size": 45.2, "mean_absolute_difference_in_changes_between_members_as_percent_of_their_mean_size": null}}}]}